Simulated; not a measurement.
{"formula": "BaYCuTe3", "space_group": "Cmcm", "property": "point defect", "of": {"defect": "Te vacancy", "site": ["Te", "8f", 0, 0.3625, 0.5613]}, "method": {"name": "HSE06 supercell at one k-point, with the atoms held where r²SCAN+rVV10 left them after a search in PBEsol, and corrected for its size", "program": "VASP 6.6.1, with our DFT code for the band gap and the permittivities, our DFT code for the step to the valence-band top, and pydefect 0.10.1 for the correction", "known_error": "Seven anion vacancies' levels were 0.5 eV from measured ones on average. Any check of this hybrid's levels against measurement, here or in the notes, used r²SCAN's step from the supercell's highest filled level to the valence-band top. None was repeated with the hybrid's own step, which is used here. That step is calculated in our DFT code, and is taken to be the same in VASP."}, "notes": ["Only the nearest neighbours are listed, so longer bonds may be left out.", "The remaining notes are on the crystal's structure and ground state.", "r²SCAN+rVV10 puts Cu's and Ag's filled d levels too high, so such a compound's gap is typically 0.6 to 1.1 eV too narrow, and can close.", "With spin–orbit coupling a gap in r²SCAN+rVV10 is usually too narrow, so it needn't be nearer the real one than the gap without."], "caution": "Some of these results are doubtful; see the notes after them.", "values": {"host_band_gap_eV": 1.16, "stable_charges": [2, 0], "further_charges_may_be_stable": true, "transition_levels": [{"charges": "+2/0", "above_valence_band_eV": 0.81, "below_conduction_band_eV": 0.35}]}, "structure": {"cell": {"a": 4.41, "b": 14.79, "c": 11.355}, "sites": [["Ba", "4c", 0, 0.2507, 0.25], ["Y", "4a", 0, 0, 0], ["Cu", "4c", 0, 0.5334, 0.25], ["Te", "4c", 0, 0.9306, 0.25], ["Te", "8f", 0, 0.3625, 0.5613]], "relaxed_in": "r²SCAN+rVV10", "starting_structure": "a measured one from the Crystallography Open Database"}, "ground_state": {"method": "r²SCAN+rVV10", "program": "our DFT code", "energy_above_hull_meV_per_atom": 0, "magnetic_order": "none"}, "notes_on_the_results": {"notes": ["Charges from +2 to 0 were calculated, in a supercell of 48 atoms whose images lie 9.9 Å apart. There, at one mean-value k-point, away from Γ, VASP relaxed eight defect structures with PBEsol, and then, with r²SCAN+rVV10, the best at each charge that the defect held. A relaxation stops, often at its first step in the second functional, once it is predicted to gain under 4 meV more in the first or 8 meV in the second, and that gain is counted. One that runs out of steps may have up to 50 meV left. The size correction (after Kumagai and Oba) uses a static permittivity of 13.5 to 17.6 by axis. Of two sites it is on the one that is lowest at a charge of +2, by 0.41 eV in PBEsol. Its other charges were started only there, and on another site its levels may differ.", "VASP then ran HSE06 on two of the defect's structures and on the perfect cell, with the atoms held. Those are the states that were stable in r²SCAN or might become so, and the hybrid hasn't tested any other charge. The valence-band top is the perfect cell's highest level, moved by HSE06's own step from its k-point to the true top, and the gap of 1.2 eV is HSE06's by our DFT code. These values leave out spin–orbit coupling, which narrows the ground state's gap by 0.19 eV. The step from the perfect cell's highest filled level to the valence-band top is 0.34 eV, by two HSE06 runs in our DFT code on r²SCAN+rVV10's structures: the perfect supercell at its one k-point, and the crystal's own cell on a k-mesh. Having only one k-point shifts that level, usually downwards through the exact exchange, and counting the step from it cancels that error.", "As the Fermi level rises through the gap, the defect's charge goes from +2 to 0. (+2/0) lies 0.81 eV above the valence-band top and 0.35 eV below the conduction-band bottom. It takes more than one electron at once (negative U), and there the charge +1 lies 0.23 eV higher by a hydrogen-like estimate. No negative state was found to be stable in the gap.", "Counting from the valence-band top, the study from r²SCAN+rVV10's energies, in the same gap, has (+2/0) at 0.74 eV.", "At a charge of +2, one Cu atom nearby moves 1.4 Å away from the site, and then has 4 Te at 2.57 to 2.82 Å and 2 Y at 2.95 Å. At a charge of 0, its nearest Cu (at first 2.64 Å away) moves about 0.7 Å inwards, and its 2 nearest Y (at first 3.08 Å away) move about 0.05 Å inwards.", "No run was made at a negative charge, since the search stops where PBEsol shows no level of the defect's own for more electrons, so such a state isn't ruled out."]}, "run_times": {"this_property": ["Our DFT code, r²SCAN single point, 2 runs (12 atoms): 10 s (24 k-points) and 18 s (120 k-points) on 4 vCPUs (AMD EPYC).", "Our DFT code, r²SCAN single point with band energies (12 atoms, 80 k-points, bands at 82 k-points): 15 s on 16 vCPUs (AMD EPYC).", "Our DFT code, r²SCAN single point with band energies (12 atoms, 80 k-points, bands at 17 k-points): 11 s on 4 vCPUs (AMD EPYC).", "Our DFT code, HSE06 single point with band energies (12 atoms, 48 k-points, bands at 1 k-point): 3.0 min on 16 vCPUs (AMD EPYC).", "Our DFT code, HSE06 single point (12 atoms, 48 k-points): 2.6 min on 16 vCPUs (AMD EPYC).", "Our DFT code, r²SCAN single point with band energies (12 atoms, 81 k-points, bands at 4 k-points): 20 s on 4 vCPUs (AMD EPYC).", "Our DFT code, r²SCAN DFPT Γ-point phonons, permittivity and Born charges with their ground state (12 atoms, 80 k-points, 605-point k-mesh for the density and further k-points of its own for the field's response): 2.7 min on 16 vCPUs (AMD EPYC).", "pydefect, finite-size charge corrections, 7 runs: 2 to 3 s each on 4 vCPUs, summing to 18 s.", "Our DFT code, HSE06 single point of the perfect supercell for the step to the valence-band top (48 atoms, 1 k-point): 56 s on 16 vCPUs (Intel Xeon).", "Our DFT code, HSE06 single point with band edges for the step to the valence-band top (12 atoms, 72 k-points): 72 s on 16 vCPUs (Intel Xeon).", "Its runs, timed or not, include those on the perfect crystal, and the semilocal search for the defect's structures."]}}